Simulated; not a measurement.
{"formula": "Ca6In5Ga", "space_group": "Cmmm", "property": "orbital make-up of the electronic states", "method": {"name": "r²SCAN, with Löwdin's projections of the states", "program": "our DFT code", "known_error": "In our tests on 61 crystals, our DFT code and VASP agreed within 0.05 eV on a centre and 1 point on a share nine times in ten, but another choice of orbitals often changes a share by 10 to 60% of itself, and typically moves a centre by 0.1 eV, or by 0.3 for an early metal's d and 0.7 for a metal's p."}, "notes": ["Our DFT code projects the states on free atoms' orbitals, made orthogonal by Löwdin's method, and our own script averages over energy, so counts and shares are approximate.", "A shell's centre is the mean energy of the middle 80% of its filled states, over all its element's atoms, and its marks are the means around their 10% and 90% points. Its count includes its share of the bonds, so a formally empty shell has one too.", "Energies are from the Fermi level, and states are counted down to −17 eV. A shell may have gaps between its marks, so its centre is a mean and needn't be a level. Weight in a distant band can pull a mark far out, and the centre too.", "Densities of states are of both spins, and are converged to about 5%, except beside narrow peaks and in dips. Those at the Fermi level are averaged over about 0.1 eV, so beside a steep edge they take in its tail.", "The rest of the states lies in shells that aren't named, such as most elements' outer s, or in no orbital, as between the atoms. Most metals' empty p shells aren't projected on, so their neighbours' counts and shares take in part of that weight.", "The empty d shell of Ca is projected on for the shares, and not for the counts.", "The d shell of Ca is wide enough to take in part of the neighbours' states, so its weight at the Fermi level can be too high.", "These states are calculated without spin–orbit coupling, which would split In 5p."], "structure": {"cell": {"a": 5.382, "b": 16.154, "c": 7.618}, "sites": [["Ca", "4k", 0, 0, 0.2582], ["Ca", "8n", 0, 0.3373, 0.2531], ["In", "2b", 0.5, 0, 0], ["In", "4i", 0, 0.1683, 0], ["In", "4j", 0, 0.1702, 0.5], ["Ga", "2c", 0.5, 0, 0.5]], "relaxed_in": "r²SCAN", "starting_structure": "a calculated one from the Alexandria database"}, "values": {"filled_shells": {"In 5s": {"electrons_per_atom": 1.6, "centre_eV": -5.31, "lower_mark_eV": -6.7, "upper_mark_eV": -2.5}, "In 5p": {"electrons_per_atom": 2.7, "centre_eV": -1.6, "lower_mark_eV": -4.4, "upper_mark_eV": -0.4}, "Ga 4s": {"electrons_per_atom": 1.6, "centre_eV": -5.82, "lower_mark_eV": -7.0, "upper_mark_eV": -2.9}, "Ga 4p": {"electrons_per_atom": 2.7, "centre_eV": -1.45, "lower_mark_eV": -3.9, "upper_mark_eV": -0.4}}, "states_at_the_fermi_level_per_eV_per_atom": 0.42, "mean_states_per_eV_per_atom_in_ranges_from_the_fermi_level": {"−1.5 to 0 eV": 0.59, "−0.3 to 0 eV": 0.42, "0 to 0.3 eV": 0.43, "0 to 1.5 eV": 0.47}, "shares_at_the_fermi_level_percent": {"In 5p": 44, "Ca 3d": 36, "Ga 4p": 11, "In 5s": 5, "Ga 4s": 1, "the rest": 4}, "states_at_the_fermi_level_per_eV_per_atom_of_its_element": {"Ca 3d": 0.3, "In 5s": 0.045, "In 5p": 0.44, "Ga 4s": 0.04, "Ga 4p": 0.54}}, "ground_state": {"method": "r²SCAN", "program": "our DFT code", "energy_above_hull_meV_per_atom": 21, "magnetic_order": "none"}, "notes_on_the_results": {"notes": ["Within 1.5 eV of the Fermi level the density of states, per eV and atom and averaged over about 0.1 eV, is highest (0.99) at the lower end of that range. Within 1.5 eV of the Fermi level it is lowest (0.41) at +0.65 eV."]}, "run_times": {"this_property": ["Our DFT code, r²SCAN single point with density of states, 2 runs (12 atoms, 245 k-points, 1,521-point k-mesh for the density of states): 39 to 48 s each on 16 vCPUs (AMD EPYC).", "Of these, the runs added for the analysis of the shells (methods run: r²SCAN) used 13 vCPU-minutes.", "Of these, the runs added for the analysis of the Fermi level (methods run: r²SCAN) used 10 vCPU-minutes.", "A calculation may also rest on runs that weren't added for it."]}}